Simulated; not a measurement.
{"formula": "Li4ScF7", "space_group": "F-43m", "property": "Bader charges", "method": {"name": "r²SCAN, with Bader's analysis of the density", "program": "our DFT code", "known_error": "In our tests on over 100 crystals, our DFT code's and VASP's mean charges of an element differed by 0.01 e in the median, and by about 0.3 e at most, in perchlorates, where our DFT code's match a calculation with all the electrons."}, "notes": ["Sites are numbered by element in the order of the structure's list, and are given only where an element's atoms differ by 0.05 e or more.", "A Bader charge is not an oxidation state: in a salt it's usually smaller, and in an alloy it also counts how the atoms share the space.", "Our own script averages the atoms' charges, and gives any maximum of the density on a bond between two like atoms of a non-metal or metalloid to those atoms.", "The remaining notes are on the crystal's structure and ground state.", "The gap of a halide in r²SCAN is typically 25 to 35% too narrow, by our tests."], "values": {"mean_charges_e": {"Li": 0.91, "Sc": 2.27, "F": -0.84}, "charges_of_unlike_sites_e": {"F1": -0.9, "F2": -0.83}, "mean_basin_volumes_Å3": {"Li": 2.9, "Sc": 8.2, "F": 16.9}}, "structure": {"cell": {"a": 8.393}, "sites": [["Li", "16e", 0.3745, 0.3745, 0.3745], ["Sc", "4a", 0, 0, 0], ["F", "4c", 0.25, 0.25, 0.25], ["F", "24f", 0.2422, 0, 0]], "relaxed_in": "r²SCAN", "starting_structure": "a calculated one, made by putting other elements into a structure from the Materials Project or the Crystallography Open Database and relaxing it with the learned potential PET-OMat"}, "ground_state": {"method": "r²SCAN", "program": "our DFT code", "energy_above_hull_meV_per_atom": 21, "magnetic_order": "none"}, "notes_on_the_results": {"notes": ["The basins leave out 7% of the cell, where the density is under 0.001 electrons per bohr³."]}, "run_times": {"this_property": ["Our DFT code, r²SCAN single point with Bader charges (12 atoms, 7×7×7 k-mesh): 11 s on 4 vCPUs (Intel Xeon)."]}}